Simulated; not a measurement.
{"formula": "In2TeSe2", "space_group": "C2/m", "property": "spin–orbit splittings at the band edges", "method": {"name": "r²SCAN with spin–orbit coupling", "program": "dft", "known_error": "In our tests on 11 semiconductors with no atom heavier than tellurium, r²SCAN's split-off energies were typically 5% under the measured ones (in Carrier and Wei, arXiv:cond-mat/0403409), while its gaps are usually too narrow, and its spin splittings have had only one test against measurement (Sakano et al., arXiv:1205.3005)."}, "notes": ["The bands, and so the gap, were made self-consistent with spin–orbit coupling, with no atom moved.", "The crystal has an inversion, which with time reversal keeps every level twofold, so no band's spins are split.", "Coordinates of k are in the reciprocal axes of the conventional cell.", "The remaining notes are on the crystal's structure and ground state.", "Without spin–orbit coupling, a narrow gap in r²SCAN+rVV10 of a compound of Sb, Te, Hg or Tl can be too wide as well as too narrow."], "caution": "The crystal's structure or ground state is in some doubt; see the notes after the results.", "structure": {"cell": {"a": 20.822, "b": 4.094, "c": 6.855, "beta": 93.17}, "sites": [["In", "4i", 0.1149, 0, 0.4701], ["In", "4i", 0.3468, 0, 0.9632], ["Te", "4i", 0.2291, 0, 0.2601], ["Se", "4i", 0.0944, 0, 0.8339], ["Se", "4i", 0.4425, 0, 0.7037]], "relaxed_in": "r²SCAN+rVV10", "starting_structure": "a calculated one from the Alexandria database"}, "values": {"r²SCAN_gap_without_the_coupling_eV": 0.64, "r²SCAN_gap_with_the_coupling_eV": 0.67, "valence_top_at": "zone-boundary point k = (1, 0, 0)", "conduction_bottom_at": "Γ", "valence_spin_splitting_meV": 0, "valence_spin_splitting_coefficient_α_eV_Å": 0, "conduction_spin_splitting_meV": 0, "conduction_spin_splitting_coefficient_α_eV_Å": 0}, "ground_state": {"method": "r²SCAN+rVV10", "program": "dft", "energy_above_hull_meV_per_atom": 43, "magnetic_order": "none"}, "notes_on_the_results": {"notes": ["Without the coupling, neither edge is a threefold level that lies clear of the other bands, so no split-off energy is given.", "The remaining notes are on the crystal's structure and ground state.", "Another structure of this formula, one built by analogy with a form of Ga₂TeSe₂, in space group I4_1md, lies 34 meV per atom below the crystal."]}, "run_times": {"this_property": ["r²SCAN single point, 2 runs (10 atoms): 11 s (36 k-points) and 20 s (144 k-points) on 4 vCPUs (AMD EPYC).", "r²SCAN single point with band energies (10 atoms, 100 k-points, bands at 130 k-points): 12 s on 16 vCPUs (AMD EPYC).", "r²SCAN single point with band energies, 2 runs (10 atoms, 100 k-points): 18 s (bands at 21 k-points) and 18 s (bands at 10 k-points) on 4 vCPUs (AMD EPYC).", "r²SCAN+SOC single point with band energies (10 atoms, 60 k-points, with a search for the band edges over many further k-points): 17 s on 16 vCPUs (AMD EPYC).", "Together these used 12 vCPU-minutes."]}}